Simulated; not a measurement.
{"formula": "Y2Pt5Zn5", "space_group": "Pmmm", "property": "Bader charges", "method": {"name": "r²SCAN, with Bader's analysis of the density", "program": "our DFT code", "known_error": "In our tests on over 100 crystals, our DFT code's and VASP's mean charges of an element differed by 0.01 e in the median, and by about 0.3 e at most, in perchlorates, where our DFT code's match a calculation with all the electrons."}, "notes": ["Sites are numbered by element in the order of the structure's list, and are given only where an element's atoms differ by 0.05 e or more.", "A Bader charge is not an oxidation state: in a salt it's usually smaller, and in an alloy it also counts how the atoms share the space.", "Our own script averages the atoms' charges, and gives any maximum of the density on a bond between two like atoms of a non-metal or metalloid to those atoms.", "Electrons between the atoms, as in an electride, count as an atom's unless the density has a maximum there.", "The values leave out spin–orbit coupling."], "structure": {"cell": {"a": 4.307, "b": 5.206, "c": 9.179}, "sites": [["Y", "1a", 0, 0, 0], ["Y", "1g", 0, 0.5, 0.5], ["Pt", "1d", 0.5, 0, 0.5], ["Pt", "2q", 0, 0, 0.3201], ["Pt", "2r", 0, 0.5, 0.1671], ["Zn", "1f", 0.5, 0.5, 0], ["Zn", "4v", 0.5, 0.2486, 0.2491]], "relaxed_in": "r²SCAN", "starting_structure": "a calculated one from the Alexandria database"}, "values": {"mean_charges_e": {"Y": 1.82, "Pt": -1.0, "Zn": 0.28}, "charges_of_unlike_sites_e": {"Y1": 1.77, "Y2": 1.87, "Pt1": -0.87, "Pt2": -0.92, "Pt3": -1.15, "Zn1": 0.19, "Zn2": 0.3}, "mean_basin_volumes_Å3": {"Y": 15.6, "Pt": 21.2, "Zn": 13.7}}, "ground_state": {"method": "r²SCAN", "program": "our DFT code", "energy_above_hull_meV_per_atom": 32, "magnetic_order": "none"}, "run_times": {"this_property": ["Our DFT code, r²SCAN single point with Bader charges (12 atoms, 432 k-points): 58 s on 4 vCPUs (AMD EPYC)."]}}